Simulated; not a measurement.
{"formula": "Na2In2Se3S", "space_group": "C2", "property": "electric field gradients and quadrupole couplings", "method": {"name": "r²SCAN+rVV10", "program": "dft", "known_error": "In our tests on 74 crystals, 83 quadrupole couplings of various elements lay typically 10% from the measured ones, and within 25% four times in five, though small ones can be far off."}, "notes": ["The gradients are for atoms at rest. Vzz is the tensor's principal value of largest size. A coupling is the size of eQVzz/h, for the isotope's tabulated quadrupole moment Q (Stone, IAEA, INDC(NDS)-0833, 2021). A site's number counts its element's sites in the structure's order.", "Spin–orbit coupling is left out, which can move the gradients at and beside In. In our tests it moved some heavy elements' by next to nothing, and Bi's in Bi₂Se₃ by over half.", "The remaining notes are on the crystal's structure and ground state.", "The gap in r²SCAN+rVV10 is typically 20 to 30% too narrow, by our tests."], "values": {"sites": {"Na": {"Vzz_1e21_V_per_m2": 1.03, "asymmetry": 0.32, "isotope": "23Na", "quadrupole_coupling_size_MHz": 2.6, "highest_NQR_line_MHz": 1.32}, "In": {"Vzz_1e21_V_per_m2": 6.29, "asymmetry": 0.14, "Vzz_axis": "at 65° to its shortest bond (to S)", "isotope": "115In", "quadrupole_coupling_size_MHz": 117, "highest_NQR_line_MHz": 19.5}, "Se1": {"Vzz_1e21_V_per_m2": -22.7, "asymmetry": 0.71}, "Se2": {"Vzz_1e21_V_per_m2": -21.2, "asymmetry": 0.74}, "S": {"Vzz_1e21_V_per_m2": -9.77, "asymmetry": 0.8, "isotope": "33S", "quadrupole_coupling_size_MHz": 16.4, "highest_NQR_line_MHz": 9.02}}}, "structure": {"cell": {"a": 11.921, "b": 6.788, "c": 6.721, "beta": 123.3}, "sites": [["Na", "4c", 0.1143, 0, 0.8552], ["In", "4c", 0.1234, 0.5148, 0.3775], ["Se", "2a", 0, 0.2973, 0], ["Se", "4c", 0.2501, 0.2641, 0.7202], ["S", "2b", 0, 0.7199, 0.5]], "relaxed_in": "r²SCAN+rVV10", "starting_structure": "a calculated one from the Open Quantum Materials Database"}, "ground_state": {"method": "r²SCAN+rVV10", "program": "dft", "energy_above_hull_meV_per_atom": 49, "magnetic_order": "none"}, "notes_on_the_results": {"notes": ["Among the atoms of In, Vzz lies along 2 different directions.", "By Löwdin's projections, In's p orbital along the axis of Vzz holds 0.50 electrons, and the two across it 0.54 each on average. These counts move charge from anions to cations, so they compare only between sites with like neighbours, and to about 0.03 electron. In our tests an imbalance of under 0.2 electron followed the gradient poorly."]}, "run_times": {"this_property": ["r²SCAN+rVV10 single point with electric field gradients (8 atoms, 180 k-points): 40 s on 4 vCPUs (Intel Xeon).", "r²SCAN+rVV10 single point (8 atoms, 180 k-points): 36 s on 4 vCPUs (Intel Xeon).", "Together these used 5.1 vCPU-minutes."]}}